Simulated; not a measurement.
{"formula": "V2Ni5Pt5", "space_group": "C2/m", "property": "plasma frequency and Fermi velocity", "method": {"name": "r²SCAN", "program": "The DFT code and BoltzTraP2 26.3.1", "known_error": "In our tests on 28 metals, its plasma frequencies missed the measured ones by 13% in the median and were mostly too high, most of all in the magnets Fe and FeSn, at 1.7 and 2.6 times the measured."}, "notes": ["BoltzTraP2 interpolated the bands from 2678 irreducible k-points. The sums over the Fermi surface are at 300 K, without spin–orbit coupling. The plasma frequency is Drude's, unscreened. All electrons are taken to have one mean free path λ, which isn't calculated. Correlations that make electrons heavier are left out.", "These are the figures of the magnetic order that is given, and can change much with that order.", "The remaining notes are on the crystal's structure and ground state.", "r²SCAN can give a metal moments that are too large, or that the real one lacks, and can choose the wrong order."], "values": {"plasma_frequency_eV": 2.72, "rms_fermi_velocity_1e5_m_per_s": 2.0, "resistivity_times_mean_free_path_1e-16_ohm_m2": 15.4, "lowest_plasma_frequency_eV": 2.52, "highest_plasma_frequency_eV": 2.98, "resistivity_times_mean_free_path_along_best_axis_1e-16_ohm_m2": 12.6, "resistivity_times_mean_free_path_along_worst_axis_1e-16_ohm_m2": 17.7, "spin_polarisation_of_current_percent": 6}, "structure": {"cell": {"a": 11.291, "b": 3.628, "c": 8.452, "beta": 116.1}, "sites": [["V", "4i", 0.0871, 0, 0.7537], ["Ni", "2a", 0, 0, 0], ["Ni", "4i", 0.1692, 0, 0.5044], ["Ni", "4i", 0.2613, 0, 0.2617], ["Pt", "2d", 0, 0.5, 0.5], ["Pt", "4i", 0.336, 0, 0.0003], ["Pt", "4i", 0.4124, 0, 0.7436]], "relaxed_in": "r²SCAN", "starting_structure": "a calculated one from the Alexandria database"}, "ground_state": {"method": "r²SCAN", "program": "dft", "energy_above_hull_meV_per_atom": 51, "magnetic_order": "ferrimagnetic"}, "notes_on_the_results": {"notes": ["The plasma frequency is 2.98 eV along b, 2.64 at 7° from a and 2.52 at 7° from the normal to the ab plane, with a root mean square of 2.72.", "The resistivity times λ is 12.6 × 10⁻¹⁶ Ω m² along b, 16.8 at 18° from the normal to the bc plane and 17.7 at 18° from c, with a harmonic mean of 15.4.", "The mean plasma frequency is 1.98 eV for the majority spin and 1.87 eV for the minority spin, which add in squares. In these sums the two spins have 0.24 and 0.68 states per eV and atom, with root-mean-square velocities of 2.87 and 1.60 × 10⁵ m/s. With one relaxation time, the current's spin polarisation is 6%, in favour of the majority spin."]}, "run_times": {"this_property": ["r²SCAN single point with band energies, 15 runs (12 atoms, 675 k-points, spin-polarised): from 37 s to 79 s (both of those: bands at 383 k-points) on 16 vCPUs, summing to 15 min.", "BoltzTraP2, band interpolation and Boltzmann transport, 4 runs (12 atoms): from 5 s (22 bands, 137 irreducible k-points) to 36 s (23 bands, 2,678 irreducible k-points) on 4 vCPUs (AMD EPYC), summing to 60 s.", "Together these used 4.0 vCPU-hours."]}}